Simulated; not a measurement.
{"formula": "SrCa3Mg3", "space_group": "Cmmm", "property": "optical response and colour of a metal", "method": {"name": "r²SCAN", "program": "dft", "known_error": "In our tests on 21 metals, its reflectance near 633 nm missed the measured one by 4 percentage points in the median, but by 19 to 28 in copper, TiN and AuAl₂, and in an earlier test by 38 in VN."}, "notes": ["The spectrum is that of independent particles, without local fields or spin–orbit coupling. The free electrons' damping isn't calculated, but taken as 0.1 eV. The transitions between bands are smeared by 0.1 eV, and their lifetimes, which would smooth peaks and dips, are left out.", "A reflectance is a flat surface's at normal incidence, and the colour is that of its mirror reflection in daylight. They and ε are means over polarisations. The film is free-standing and has that mean ε, and the sunlight is AM1.5G. The sphere is far smaller than the wavelength, and a value for a range is a mean over photon energy. The dip is the lowest clear local minimum from 390 to 750 nm, and its place is only rough.", "The lowest plasmon is taken as the first energy at which ε₁ rises through zero with an ε₂ under 2, or under 5 if that zero is sharp. The strongest peak of energy loss can lie far higher. Over 8 eV ε₁ often grazes zero, so the plasmon can be many eV wide, and another zero could have counted. Its energy hasn't been tested against measurement."], "values": {"unscreened_plasma_energy_of_free_electrons_eV": 3.92, "least_unscreened_plasma_energy_over_polarisations_eV": 3.78, "polarisation_of_plasmon_and_onset": "none, as they are those of the mean ε", "lowest_plasmon_eV": 9.1, "interband_onset_eV": null, "reflectance_percent": {"450 nm": 52, "550 nm": 59, "633 nm": 69, "650 nm": 71}, "permittivity_at_633_nm": {"ε1": -7.9, "ε2": 5.7}, "dip_in_reflectance": {"wavelength_nm": 420, "reflectance_percent": 51}, "interband_ε2": {"0.5 eV": 68, "0.75 eV": 30, "1 eV": 20, "1.25 eV": 12, "1.5 eV": 9.2, "2 eV": 5.4, "3 eV": 5.1, "5 eV": 2.1}, "plasmonic_quality_−ε1/ε2_at_633_nm": 1.4, "colour_CIELAB": {"L*": 82, "a*": 4, "b*": 8, "C*": 9}, "sunlight_absorbed_by_an_opaque_piece_percent": 29, "daylight_through_a_10_nm_film_percent": 53, "width_of_hyperbolic_range_eV": 0.0, "absorption_of_a_small_sphere_in_water_um2_per_um3": {"400 to 700 nm": 44, "700 to 1350 nm": 5.8}, "mean_interband_ε2_from_800_to_2500_nm": 24}, "structure": {"cell": {"a": 10.756, "b": 11.875, "c": 7.917}, "sites": [["Sr", "4g", 0.2871, 0, 0], ["Ca", "4h", 0.2755, 0, 0.5], ["Ca", "4i", 0, 0.2194, 0], ["Ca", "4j", 0, 0.2395, 0.5], ["Mg", "4k", 0, 0, 0.2706], ["Mg", "8m", 0.25, 0.25, 0.2566]], "relaxed_in": "r²SCAN", "starting_structure": "a calculated one from the Alexandria database"}, "ground_state": {"method": "r²SCAN", "program": "dft", "energy_above_hull_meV_per_atom": 96, "magnetic_order": "none"}, "notes_on_the_results": {"notes": ["The free electrons' plasma energy is 3.92 eV (4.0 along a, 3.8 along b and 4.0 along c). With the transitions between bands, the lowest plasmon lies at 9.10 eV, where the mean ε₁ rises through zero and ε₂, with the free electrons' part, is 0.16.", "Up to 8 eV, the mean ε₂ of the transitions between bands has a local peak of 2.4 at 5.2 eV. It is already over 1 at 0.3 eV, the lowest energy that is looked at, so no onset is given. A clear window, in which it stays under 1 just above the plasmon, is looked for only where the plasmon lies under 5 eV.", "At 633 nm, depending on the polarisation, it reflects 70% along a, 67% along b and 71% along c, a contrast of 4 points.", "Between 0.5 and 5 eV, a small sphere of it in water absorbs with its most prominent peak at 3.91 eV, where its cross-section for each volume is 168 μm² per μm³ and ε is −2.9 + 2.3i for the polarisation that absorbs most. The sphere's plasmon needs ε₁ near −3.5 and a small ε₂."]}, "run_times": {"this_property": ["r²SCAN single point with independent-particle optics (14 atoms, 144 k-points, 72-point k-mesh for the optics, 245 bands, k·p interpolation between the k-points): 59 s on 16 vCPUs (AMD EPYC)."]}}